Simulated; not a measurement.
{"property": "adsorption energy", "adsorbate": "HI", "adsorbate_name": "hydrogen iodide", "adsorbate_formula": "HI", "surface": "bare Rh(111)", "series": ["Adsorption of the hydrogen halides on bare Rh(111), changing the halogen", "Adsorption of HI on the close-packed faces of bare metals, changing the metal"], "definition": "The energy of the slab with one adsorbate, less those of the relaxed clean slab and the free adsorbate, so that a negative one means binding. It has no zero-point, thermal or spin–orbit term.", "method": "Plane-wave PAW DFT in our DFT code, with a dipole correction and Gaussian smearing of 0.2 eV, extrapolated to none. r²SCAN+rVV10 relaxed the slabs at a cutoff of 570 eV with a shifted 2×2 mesh, and their energies are single points with a Γ-centred 3×3 mesh. rev-vdW-DF2, vdW-DF2 and RPBE each relaxed the lowest structure and its references again, with no search of its own (so a looser form may be lower in it) and with the slab scaled to its own lattice, at 510 eV (570 for vdW-DF2). VASP 6.6.1 repeated the main single points at 600 eV, from two starts of the spins and with a free moment. Its slabs had real-space projectors, and each of their starts began with a rough run in RPBE. The free adsorbate is in a box, at Γ with 0.01 eV of smearing. Our DFT code's cutoffs are the middle of a smooth edge, and its single points have its search for lower electronic states. The slab's runs have no spin, though r²SCAN+rVV10 would lower the clean one's free energy at this smearing by 0.10 eV by making it magnetic, which is probably an artefact.", "slab": "The slab was cut from the bulk crystal, with 4 atomic layers. The lowest 2 are held at the bulk's places. Its cell has 64 Rh, and one adsorbate on one side, which is 1.01 per nm².", "search": "The learned potential PET-MAD with D3 and another learned potential proposed poses from 208 starts and 24 further moves. DFT took a few steps in 12 trials, and went on to relax 6. The search was for the whole molecule, and didn't look for its reactions, whose products may lie much lower. Starts were put in contact, so a barrier may lie between the gas and a structure here.", "known_errors": "Against 16 measured energies of NH₃ and small organic molecules on Cu, Ag, Au and Pt, r²SCAN+rVV10 failed our check. It missed them by 0.22 eV on average (31% of their mean), always binding too strongly, and changes between like cases by 0.22 eV (42%). The other methods' errors in the energies were 11% in rev-vdW-DF2, 34% in vdW-DF2 and 55% in RPBE (4 cases). Against the RPA on its own structures, on Cu, Ru, Mo and TiN, r²SCAN+rVV10 bound molecules more strongly by 0.42 eV on average (44%, in 38 cases), and atoms and radicals by 0.45 eV (12%, in 17). rev-vdW-DF2 did so by 21% and 13%. In 70 random cases, two searches that were at least as thorough as this one differed by over 0.05 eV in five (by up to 1.2 eV, or about 50%), and in a sixth only one of them found a minimum with the molecule whole. So a lower structure is missed in a few per cent or more. In 25 cases, 1.3 to 2 times the area moved the energy by 0.02 eV on average (1%), and 0.19 at most. On ten metallic faces two more held layers moved CO's and O's energies by 0.06 eV on average (2%), and by 0.13 at most.", "adsorption_energy_eV": {"r²SCAN+rVV10": -0.97, "rev-vdW-DF2": -0.84, "vdW-DF2": -0.44, "RPBE": -0.18, "r²SCAN+rVV10 in VASP": -0.95}, "agreement": "The 4 functionals agree on the sign. They span 0.79 eV, or 81% of r²SCAN+rVV10's value.", "lower_product_from_another_start": {"about": "So in r²SCAN+rVV10 the whole adsorbate is at best metastable. The barrier to this wasn't calculated and may be high, and other products may lie lower.", "binding": "It is split into I (bonded to the surface's Rh) and H (bonded to the surface's Rh). Within the adsorbate 1 I–H bond opened.", "energy_from_the_same_zero_eV": {"r²SCAN+rVV10": -3.09, "rev-vdW-DF2": -2.78, "vdW-DF2": -1.99, "RPBE": -2.06}}, "in_r²SCAN+rVV10": {"geometry": {"about": "A bond here is a distance within 0.4 Å of the sum of two covalent radii, or 0.3 Å with H.", "binding": "Its I is bonded to 3 Rh of the surface, in a hollow with an atom of the next layer beneath it.", "bonds_to_the_surface": {"adsorbate I to surface Rh": {"ang": [2.63, 2.63, 3.13], "bond_index_ICOBI": [0.29, 0.29, 0.09]}}, "height_of_its_lowest_I_over_the_outermost_Rh_ang": 2.28, "its_most_changed_bonds_free_and_adsorbed_ang": {"I–H": [[1.612, 1.686]]}, "largest_move_in_the_slab_but_for_H_ang": {"Rh": 0.07}, "shortest_distance_to_its_periodic_images_ang": 9.36}, "parts_of_the_energy_eV": {"straining_the_slab": 0.08, "straining_the_adsorbate": 0.05, "joining_the_two_in_those_shapes": -1.1}, "rVV10's_term_within_the_whole_eV": -0.34, "bader_charges_e": {"net_on_the_adsorbate's_atoms": 0.2, "at_its_closest_bonds_before_and_after": {"adsorbate I": [0.06, 0.28], "surface Rh": [-0.06, -0.06]}}, "dipole_of_the_free_adsorbate_debye": 0.48, "work_function_clean_and_covered_eV": [5.23, 4.54], "d_band_centre_of_the_clean_site_from_the_fermi_level_eV": {"Rh": -1.91}, "vibrations": {"about": "Harmonic and unscaled. The slab is fixed but for atoms bonded to the adsorbate (unless 6.5 or more times as heavy as their partner), so some modes are partly the slab's. The zero-point change is with all of it fixed. The adsorbed list has only modes with over 12% of their kinetic energy on the adsorbate, so it may lack the I–Rh stretching against the surface, in which mostly the slab's lighter atom moves. Modes against the surface are rough, and those under 100 cm⁻¹ aren't listed.", "free_per_cm": [2319], "adsorbed_per_cm": [1804, 312, 285], "change_of_zero_point_energy_on_adsorption_eV": 0.02}, "other_relaxed_structures": [{"binding": "Its I is bonded to 1 Rh of the surface.", "closest_bonds": ["adsorbate I to surface Rh, 2.60 Å"], "energy_from_the_same_zero_eV": -0.89}], "structure": {"about": "In Å, from the slab's nearest atom, with z along the outward normal.", "cell_ang": [[10.714, 0.0, 0.0], [-5.357, 9.279, 0.0], [0.0, 0.0, 23.0]], "adsorbate": ["I -0.86 1.09 2.23", "H 0.52 1.90 2.75"], "nearest_atoms_of_the_slab": ["Rh 0.00 0.00 0.00", "Rh -1.38 2.38 0.00", "Rh 1.37 2.38 -0.07", "Rh -2.73 0.01 -0.04", "Rh -0.01 4.69 -0.06", "Rh 2.68 0.03 -0.06", "Rh -1.36 -2.31 -0.06", "Rh -4.06 2.36 -0.06", "Rh -1.35 0.81 -2.20", "Rh 2.67 4.68 -0.06"]}}, "as_the_other_functionals_relaxed_it": {"rev-vdW-DF2": {"lattice_longer_by_percent": 0.6, "bond_from_its_I_to_Rh_ang": 2.65}, "vdW-DF2": {"lattice_longer_by_percent": 4.3, "binding": "Its I is bonded to 1 Rh of the surface.", "bond_from_its_I_to_Rh_ang": 2.81}, "RPBE": {"lattice_longer_by_percent": 1.7, "bond_from_its_I_to_Rh_ang": 2.71}}, "orbital_levels_from_the_vacuum_eV": {"about": "An empty level within 1.2 eV of the vacuum is left out.", "r²SCAN+rVV10": {"free_adsorbate": {"highest_filled": -7.08, "lowest_empty": -1.46}}}, "runs_below": "They are those on the slab with its adsorbate, and any that ran out of memory. The references' had like inputs, and are left out with their warnings. The first steps were stopped after six on purpose, which our DFT code can call a failure.", "run_times": ["relaxations with a learned potential, and not DFT (66 atoms): 13 s on one shared H100.", "search for poses with the learned potential PET-MAD-S 1.6.0 and D3 (66 atoms): 391 s on 16 vCPUs (Intel Xeon).", "r²SCAN+rVV10 first steps from several poses in our DFT code, 4 runs (66 atoms): 299 to 1,845 s each on 8 vCPUs (AMD EPYC, Intel Xeon).", "r²SCAN+rVV10 relaxation in our DFT code (66 atoms): 136 s on 8 vCPUs (Intel Xeon).", "r²SCAN+rVV10 forces at displaced structures, for vibrations, in our DFT code (66 atoms): 4,395 s on 8 vCPUs (Intel Xeon).", "r²SCAN+rVV10 single point in our DFT code, 3 runs (66 atoms): 336 to 500 s each on 8 vCPUs (AMD EPYC).", "rev-vdW-DF2 relaxation in our DFT code, 2 runs (66 atoms): 71 to 126 s each on 8 vCPUs (AMD EPYC, Intel Xeon).", "rev-vdW-DF2 single point in our DFT code, 2 runs (66 atoms): 61 to 190 s each on 8 vCPUs (AMD EPYC, Intel Xeon).", "vdW-DF2 relaxation in our DFT code, 2 runs (66 atoms): 296 to 298 s each on 8 vCPUs (AMD EPYC, Intel Xeon).", "vdW-DF2 single point in our DFT code, 2 runs (66 atoms): 93 to 120 s each on 8 vCPUs (AMD EPYC).", "RPBE relaxation in our DFT code, 2 runs (66 atoms): 53 to 120 s each on 8 vCPUs (AMD EPYC, Intel Xeon).", "RPBE single point in our DFT code, 2 runs (66 atoms): 80 to 146 s each on 8 vCPUs (AMD EPYC, Intel Xeon)."]}